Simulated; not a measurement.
{"formula": "VCoRhGa", "space_group": "F-43m", "property": "magnetocrystalline anisotropy and orbital moments", "method": {"name": "r²SCAN with spin–orbit coupling, by second variation with a local stand-in for r²SCAN's exchange–correlation kernel in the spins' response", "program": "dft", "known_error": "We haven't tested its orbital moments against measurements."}, "notes": ["These values belong to the calculated collinear order, which may well not be the real one, and another order would have others.", "Orbital moments are means over a site's atoms, within atomic spheres, in second variation, and positive where parallel to the atom's spin.", "The finest k-mesh has 729 points, with 42 empty bands and a smearing of 0.1 eV.", "The remaining notes are on the crystal's structure and ground state.", "r²SCAN puts the magnetic metals Cr, Fe and Co too low in energy beside many of their compounds, so one that has been made can seem unstable, most of all where that element is among its competing phases.", "r²SCAN can give a metal moments that are too large, or that the real one lacks, and can choose the wrong order."], "caution": "The crystal's structure or ground state is in some doubt; see the notes after the results.", "structure": {"cell": {"a": 5.903}, "sites": [["V", "4a", 0, 0, 0], ["Co", "4c", 0.25, 0.25, 0.25], ["Rh", "4d", 0.75, 0.75, 0.75], ["Ga", "4b", 0.5, 0.5, 0.5]], "relaxed_in": "r²SCAN", "starting_structure": "a calculated one from the Alexandria database"}, "values": {"anisotropy_constant_MJ_per_m3": null, "spin_magnetisation_T": 0.45, "orbital_moments_μB": {"spins along a": {"V": 0.003, "Co": 0.037, "Rh": -0.007}}}, "ground_state": {"method": "r²SCAN", "program": "dft", "energy_above_hull_meV_per_atom": 12, "magnetic_order": "ferromagnetic"}, "notes_on_the_results": {"notes": ["Spin–orbit coupling is added to the collinear state by second variation. In r²SCAN the spin moments within atomic spheres are V 0.42, Co 1.57, Rh 0.13 μB.", "The crystal and its order are cubic, so to second order in the coupling no direction is favoured. The fourth-order constant that is left isn't calculated. In a metal it is usually some hundredths of a MJ/m³, but can be much more where an atom has a large orbital moment.", "The remaining notes are on the crystal's structure and ground state.", "The crystal's relaxation moved far from the starting structure.", "The crystal's relaxation began in space group I-4m2 with 4 atoms in the primitive cell, and ended within 0.03 Å of the higher symmetry of space group F-43m."]}, "run_times": {"this_property": ["r²SCAN single point with force-theorem magnetic anisotropy (4 atoms, 9×9×9 k-mesh, spin-polarised): 26 s on 4 vCPUs (AMD EPYC)."]}}